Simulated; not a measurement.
{"reaction": "MnCp(CO)2(NMe3) → MnCp(CO)(NMe3) + CO", "what": "Loss of CO from dicarbonyl(cyclopentadienyl)(trimethylamine)manganese as a neutral molecule, in the gas", "ligands": {"Cp": "cyclopentadienyl", "CO": "carbonyl", "NMe3": "trimethylamine"}, "about": "Each species is calculated as one uncharged molecule in vacuum, in its lowest form found, whatever its form in a real solid, liquid or vapour. Molecules are chosen to fill series, and some have never been made.", "series": ["Loss of CO from MnCp(CO)2Z (Z neutral) as a neutral molecule, in the gas"], "method": {"program": "The DFT code, in Gaussian basis sets, with all electrons and scalar relativity (X2C).", "structures": "Shapes, conformers and spins were searched with the learned potential OrbMol-v2. The lowest few of each spin were then relaxed in PBE0-D3(BJ), which also gave the harmonic vibrations. That used x2c-TZVPPall on C and H, and the energies' basis on other atoms.", "energies": "Single points on those structures, each with a search for lower electronic states, in x2c-TZVPPall (quadruple zeta from K on) with added diffuse functions, and with no counterpoise correction. Open shells are unrestricted, and so is a singlet where that lowers it. Each species has the spin that is lowest in ωB97M-V, which is the main method. ωB97M(2) is a double hybrid. Its second-order term can fail badly for a partly filled d shell, above all in the first row.", "CCSD(T)": "On restricted Hartree–Fock orbitals, in x2c-TZVPPall, plus MP2's change on going to x2c-QZVPPall with added diffuse functions. Hf to Hg instead have cc-pwCVTZ-PP and cc-pwCVQZ-PP, with core potentials. The valence is correlated, with any shells just under it, and the rest is frozen. It isn't extrapolated to a complete basis.", "thermal_terms": "An ideal gas at 1 bar, of rigid rotors with PBE0-D3(BJ)'s unscaled harmonic vibrations. The entropy of modes under about 100 cm⁻¹ is damped by Grimme's formula. Only one conformer counts, so entropies and free energies of floppy molecules are rough. All the methods share these terms, and the spin–orbit shift.", "charges_and_bond_orders": "Intrinsic charges and spin populations come from the DFT code's own form of intrinsic atomic orbitals, and bond orders are Wiberg–Mayer indices in similar orbitals.", "spin_orbit_coupling": "Only degenerate radicals' first-order lowering is counted, from their PBE0 orbitals, or for a free atom from the DFT code's built-in PBE atom."}, "check_against_measurements": "On 25 measured binding enthalpies of neutral ligands (mostly CO on transition metals, and amines and ethers on group 13), ωB97M-V is off by a mean of 13 kJ/mol (12%), and misses the marks that were set beforehand. Its changes between like molecules are 52% off, and 23 of the 27 clear ones have the right sign. The other methods' mean errors are PBE0-D3(BJ) 14% (a miss), r²SCAN-D4 17% (a miss), ωB97M(2) 27% (a miss), CCSD(T) 9.9% on 18. CCSD(T)'s leaves out 2 cases with a free Cu atom or opposed spins, withheld by a rule made after this check showed that such values can be far off.", "check_of_the_search": "Of 139 random reactions that were searched again, with 2.5 times the effort and other random starts, 0 of 263 species and 2 of 32 saddles came out over 4 kJ/mol lower. The largest fall in a barrier was 41 kJ/mol (13%). The reaction enthalpies moved by a mean of 0.1 kJ/mol (0.04%). That leaves out 1 whose repeat hadn't ended.", "doubts": ["Some of these results are doubtful; see the notes after them."], "products_less_reactants": {"enthalpy_at_298_K_kJ_per_mol": {"ωB97M-V": 137.6, "PBE0-D3(BJ)": 153.4, "r²SCAN-D4": 200.9, "ωB97M(2)": 262.8, "CCSD(T)": 179.4}, "agreement": "The 5 values agree on its sign. They span 125 kJ/mol, or 91% of ωB97M-V's.", "its_parts_kJ_per_mol": {"ωB97M-V electronic energy": 148.3, "spin–orbit shift": 0.0, "PBE0-D3(BJ) zero-point energy": -16.3, "heating to 298 K": 5.5}, "PBE0-D3(BJ)_entropy_at_298_K_J_per_mol_K": 190, "ωB97M-V_Gibbs_energy_at_1_bar_kJ_per_mol": {"298 K": 81, "500 K": 42, "700 K": 5}, "D3(BJ)_dispersion's_part_of_PBE0's_value_kJ_per_mol": 17.0}, "the_broken_bond_in_PBE0-D3(BJ)": {"ligand": "CO", "distances_Å": {"Mn–C": 1.758}, "bond_order": 1.13, "relaxed_force_constant_N_per_m": 342, "ligand's_intrinsic_charge_e": -0.2, "ligand's_Bader_charge_e": -0.35, "electronic_energy_to_part_the_unrelaxed_fragments_kJ_per_mol": 209, "their_relaxation_afterwards_kJ_per_mol": {"the rest": -39, "the ligand": -6}}, "ceilings_on_the_rate": {"method": "A rough ceiling, as no path was searched: the equilibrium constant, times the rate at which the two products would rejoin if every collision of hard spheres 5 Å across did so, and at most kT/h. A barrier to rejoining, a change of spin or the need to line up makes the real rate lower, perhaps by powers of ten. It's the forward rate alone, in the high-pressure limit, so a small molecule at a reactor's pressure can be far slower, and a surface far faster. The rates aren't checked against measurements, and an error of 10 kJ/mol changes one 8-fold at 300 °C. The methods share their entropies, whose error can be tenfold too, and isn't in the spread.", "200 °C": {"log10_of_the_rate_per_s": {"ωB97M-V": 4.6, "PBE0-D3(BJ)": 2.9, "r²SCAN-D4": -2.4, "ωB97M(2)": -9.2, "CCSD(T)": 0.0}, "spread_across_methods_in_powers_of_ten": 13.8, "in_ωB97M-V": {"set_by": "the products' parting", "ΔH_kJ_per_mol": 138, "log10_of_the_prefactor_of_exp(−ΔH/RT)_per_s": 19.8}}, "300 °C": {"log10_of_the_rate_per_s": {"ωB97M-V": 7.2, "PBE0-D3(BJ)": 5.8, "r²SCAN-D4": 1.5, "ωB97M(2)": -4.2, "CCSD(T)": 3.4}, "spread_across_methods_in_powers_of_ten": 11.4, "in_ωB97M-V": {"set_by": "the products' parting", "ΔH_kJ_per_mol": 137, "log10_of_the_prefactor_of_exp(−ΔH/RT)_per_s": 19.7}}, "400 °C": {"log10_of_the_rate_per_s": {"ωB97M-V": 9.1, "PBE0-D3(BJ)": 7.8, "r²SCAN-D4": 4.1, "ωB97M(2)": -0.7, "CCSD(T)": 5.8}, "spread_across_methods_in_powers_of_ten": 9.7, "in_ωB97M-V": {"set_by": "the products' parting", "ΔH_kJ_per_mol": 136, "log10_of_the_prefactor_of_exp(−ΔH/RT)_per_s": 19.6}}}, "species": [{"species": "MnCp(CO)2(NMe3)", "name": "dicarbonyl(cyclopentadienyl)(trimethylamine)manganese", "formula": "C10H14MnNO2", "spin": "singlet", "spins_tried": ["singlet", "triplet", "quintet"], "starts_relaxed": {"by the learned potential": 74, "by DFT, until clearly higher": 4}, "in_PBE0-D3(BJ)": {"bonds_to_the_centre": [{"ligand": "Cp", "count": 1, "binds": "by 5 of its 5 possible donor atoms", "distances_Å": {"Mn–C": [2.106, 2.106, 2.152, 2.154, 2.17]}, "sum_of_those_bonds'_orders": 1.3, "ligand's_intrinsic_charge_e": -0.4}, {"ligand": "CO", "count": 2, "distances_Å": {"Mn–C": 1.758}, "bond_order": 1.13, "relaxed_force_constant_N_per_m": 342, "ligand's_intrinsic_charge_e": -0.2}, {"ligand": "NMe3", "count": 1, "distances_Å": {"Mn–N": 2.137}, "bond_order": 0.33, "relaxed_force_constant_N_per_m": 114, "ligand's_intrinsic_charge_e": 0.21}], "angles_degrees": {"C–Mn–C": [93], "C–Mn–Cp": [122], "C–Mn–N": [94], "Cp–Mn–N": [125]}, "centre's_charge_e": {"intrinsic": 0.61, "Bader": 0.97}, "dipole_moment_D": 4.62, "highest_filled_level_eV": -5.52, "orbital_gap_eV": 5.13, "zero_point_energy_kJ_per_mol": 596.8, "entropy_at_298_K_J_per_mol_K": 488, "strongest_harmonic_infrared_bands_[cm⁻¹,km/mol]": [[616, 62], [872, 53], [1986, 1056], [2044, 871], [3016, 156]], "atoms_Å": "Mn 0.000 0.000 0.000; C 1.330 0.461 1.651; C 2.009 -0.328 0.699; C 1.999 0.395 -0.531; C 1.317 1.612 -0.321; C 0.898 1.657 1.042; H 1.163 0.190 2.682; H 2.471 -1.287 0.872; H 2.440 0.070 -1.460; H 1.148 2.377 -1.062; H 0.369 2.466 1.520; C -1.267 0.911 -0.810; O -2.030 1.565 -1.378; C -0.034 -1.277 -1.208; O 0.020 -2.076 -2.040; C -2.521 -1.529 0.556; N -1.367 -1.005 1.299; C -0.717 -2.141 1.961; C -1.882 -0.089 2.323; H -3.046 -0.713 0.066; H -3.212 -2.040 1.239; H -2.184 -2.234 -0.200; H -0.345 -2.832 1.207; H -1.427 -2.665 2.614; H 0.122 -1.795 2.560; H -2.596 -0.605 2.978; H -1.064 0.295 2.926; H -2.381 0.748 1.839"}}, {"species": "MnCp(CO)(NMe3)", "name": "carbonyl(cyclopentadienyl)(trimethylamine)manganese", "formula": "C9H14MnNO", "spin": "triplet", "⟨S²⟩_in_ωB97M-V": 2.071, "spins_tried": ["singlet", "triplet", "quintet"], "electronic_energies_of_other_low_spins_over_this_one_kJ_per_mol": {"quintet": {"ωB97M-V": 10.6, "PBE0-D3(BJ)": 3.5, "r²SCAN-D4": 46.5, "ωB97M(2)": 114.5}, "broken-symmetry singlet (a mixture of spins, with ⟨S²⟩ = 0.88 in ωB97M-V)": {"ωB97M-V": 35.3, "PBE0-D3(BJ)": 35.2, "r²SCAN-D4": 18.9, "ωB97M(2)": 17.4}}, "starts_relaxed": {"by the learned potential": 102, "by DFT, until clearly higher": 5}, "in_PBE0-D3(BJ)": {"bonds_to_the_centre": [{"ligand": "Cp", "count": 1, "binds": "by 5 of its 5 possible donor atoms", "distances_Å": {"Mn–C": [2.16, 2.161, 2.21, 2.223, 2.226]}, "sum_of_those_bonds'_orders": 1.03, "ligand's_intrinsic_charge_e": -0.59}, {"ligand": "CO", "count": 1, "distances_Å": {"Mn–C": 1.754}, "bond_order": 1.32, "relaxed_force_constant_N_per_m": 352, "ligand's_intrinsic_charge_e": -0.36}, {"ligand": "NMe3", "count": 1, "distances_Å": {"Mn–N": 2.105}, "bond_order": 0.31, "relaxed_force_constant_N_per_m": 122, "ligand's_intrinsic_charge_e": 0.18}], "angles_degrees": {"C–Mn–Cp": [127], "C–Mn–N": [98], "Cp–Mn–N": [135]}, "centre's_charge_e": {"intrinsic": 0.78, "Bader": 0.96}, "centre's_intrinsic_spin_population": 2.27, "dipole_moment_D": 5.37, "highest_filled_level_eV": -4.5, "orbital_gap_eV": 3.94, "zero_point_energy_kJ_per_mol": 567.1, "entropy_at_298_K_J_per_mol_K": 481, "strongest_harmonic_infrared_bands_[cm⁻¹,km/mol]": [[804, 87], [1498, 45], [1951, 1242], [3009, 186], [3119, 44]], "atoms_Å": "Mn 0.000 0.000 0.000; C 2.020 0.158 -0.881; C 1.696 1.328 -0.159; C 1.512 0.958 1.210; C 1.738 -0.431 1.317; C 2.021 -0.931 0.025; H 2.222 0.100 -1.940; H 1.624 2.328 -0.555; H 1.277 1.633 2.017; H 1.674 -1.016 2.223; H 2.256 -1.956 -0.219; C -1.262 1.194 0.242; O -2.038 2.043 0.429; C -0.481 -2.787 -1.020; N -1.220 -1.558 -0.717; C -1.877 -1.092 -1.943; C -2.241 -1.862 0.292; H 0.280 -2.580 -1.770; H 0.006 -3.152 -0.118; H -1.159 -3.562 -1.400; H -1.122 -0.831 -2.684; H -2.472 -0.208 -1.725; H -2.524 -1.877 -2.356; H -2.835 -0.973 0.489; H -1.757 -2.172 1.218; H -2.897 -2.672 -0.055"}}, {"species": "CO", "name": "carbon monoxide", "formula": "CO", "smiles": "[C-]#[O+]", "spin": "singlet"}], "notes_on_the_results": {"doubts": ["ωB97M-V's reaction energy is 42 kJ/mol below CCSD(T)'s 190 (both electronic), so the main value is unsure.", "The reaction energy by ωB97M(2) lies 62 kJ/mol outside the range of ωB97M-V, PBE0-D3(BJ) and r²SCAN-D4. Either side may be wrong, as where one determinant describes a species badly.", "In ωB97M-V the quintet of MnCp(CO)(NMe3) is only 11 kJ/mol higher, which is too little to be sure of its spin."]}, "run_times": ["search over shapes, conformers and spins, with the learned potential OrbMol-v2, 3 runs (2 to 28 atoms): 11 to 882 s each on 4 vCPUs (AMD EPYC, Intel Xeon).", "PBE0-D3(BJ) relaxations and vibrations, in the DFT code, 2 runs (26 to 28 atoms): 1,335 to 3,000 s each on 16 vCPUs (AMD EPYC).", "single points in four functionals, with PBE0's charges and bond orders, in the DFT code, 4 runs (26 to 28 atoms): 457 to 991 s each on 16 vCPUs (AMD EPYC).", "PBE0-D3(BJ) relaxations and vibrations, in the DFT code (2 atoms): 6 s on 4 vCPUs (AMD EPYC).", "single points in four functionals, with PBE0's charges and bond orders, in the DFT code (2 atoms): 9 s on 4 vCPUs (AMD EPYC).", "CCSD(T) in a triple-zeta basis, and MP2 in a quadruple-zeta one, in the DFT code, 2 runs (26 to 28 atoms): 92 to 257 s each on one H200.", "CCSD(T) in a triple-zeta basis, and MP2 in a quadruple-zeta one, in the DFT code (2 atoms): 3 s on 4 vCPUs (AMD EPYC).", "PBE0-D3(BJ) single points of the two unrelaxed fragments, in the DFT code (26 atoms): 68 s on 8 vCPUs (AMD EPYC)."]}